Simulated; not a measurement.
{"step": "MoCp(CO)2* → Mo(CO)2* + (Cp)*", "abbreviations": {"Cp": "cyclopentadienyl, C5H5"}, "face": "Mo(321)", "about": "Part of a network of reactions for the thermal atomic layer deposition of Mo on itself. The slab was cut from the crystal at rev-vdW-DF2's lattice (a = 3.149 Å), and is 8.2 Å thick, with its lowest 45% of atoms held. It has narrow (110) terraces, between close-packed steps. In rev-vdW-DF2's tests of this slab with Cl, CO and an adatom, a finer k-mesh than the energies' moved an energy of adsorption by up to 0.02 eV (0.9%), a wider cell (where the site was the same) by 0.010 eV (0.5%), and more held layers by 0.007 eV (0.4%), where the percentages are of those energies' mean size.", "method": "Plane-wave PAW DFT in our DFT code. rev-vdW-DF2 made the structures and vibrations, from starts that learned potentials proposed, and r²SCAN+rVV10, optB88-vdW and RPBE are single points on those structures. optB88-vdW is close kin to rev-vdW-DF2, so their agreement shows little, and RPBE has no dispersion, so it binds large fragments too weakly. A star marks what is adsorbed. Each fragment is alone in its cell on a clean face, where a film that grows is crowded and rough. Energies are electronic, with no zero-point energy unless they say so. The slab is Mo99, with its lowest 45 atoms held, in a cell of 1.67 nm² by 25 Å, with a dipole correction. Its k-mesh is 2×2 shifted for structures and 2×2 shifted for energies, which are extrapolated from a Gaussian smearing of 0.2 eV. Each energy had a search for lower electronic states. rev-vdW-DF2's also tested for a magnet, and the other methods have spin only where it found one. Wavenumbers are with the slab held still, so by the reduced mass the stretch of a bond to one of its atoms is too low, by up to about half where that atom is much the lighter. Reactants and products are each at their lowest found, and apart, from runs that aren't among those timed here. Atoms count as bonded within 1.22 times the sum of their covalent radii plus 0.1 Å, and hollows of different stacking aren't told apart.", "search": "The learned potential PET-MAD began 32 scans, and refined the lowest, which it also tried at 24 other places. Another learned potential climbed from 32 copies of the lowest tops. DFT tried 3 of the lowest paths, and a lower one may exist. Moves between sites and conformers are taken to be faster than the step. One calculator jumped between all these structures, which is the likely cause of any warning on its trajectory's energy.", "known_errors": ["Against 15 barriers of small molecules on Ru, Rh, Ir and NiAl, derived from measurements (three are those of functionals that match molecular beams, one of them RPBE), the mean absolute error was 0.41 eV (46% of the mean size) in rev-vdW-DF2, 0.50 (55%) in r²SCAN+rVV10, 0.35 (39%) in optB88-vdW and 0.16 (18%) in RPBE. On average rev-vdW-DF2 put the 7 from the gas 0.56 eV (77%) too low, the 5 splittings on the surface 0.29 eV (31%) too low and the 3 recombinations 0.28 eV (22%) too high. In rev-vdW-DF2, 29 differences between them of over 0.2 eV (0.87 on average) were 58% off, and 86% had the right sign. So rev-vdW-DF2 missed our pass mark (0.2 eV and 25%, with differences under 50% off and 85% right in sign). RPBE met it. Trends between faces are barely tested. No measured case had a halogen, a precursor or a large ligand, or was on Mo or a silicide.", "In all 26 whole reactions that were checked against tabulated enthalpies (of metal halides, carbonyls and RuO₄), all four methods put the way from the gaseous precursor to the film too far uphill, by a mean 1.6 to 1.9 eV a molecule (47% to 57% of the mean size). Their spread doesn't show this error, and how it's shared among the steps is unknown.", "A random 162 steps were searched again on PET-MAD alone, about three times as hard and from another seed. In rev-vdW-DF2 its top was over 0.1 eV lower (about 14% of a typical barrier) in 24, and that much higher in 11. Only 10 of the lower ones were converged saddles that lead to the products, and those were at most 0.5 eV lower.", "As a test of the program alone, VASP made r²SCAN+rVV10 single points on the same structures for 1099 steps of smaller fragments without spin. Its barriers differed from our DFT code's by a mean 0.004 eV (0.6% of their mean size), and by at most 0.03."], "outcome": "The top is a saddle that was converged on DFT's forces, with a negative curvature along its mode. DFT relaxations from its two sides gave the structures before and after it. Those could stop at 0.05 eV/Å, so either may be a shelf and no true minimum. The saddle's mode hardly changes the reacting Mo–C distance, so it's mainly another motion, such as a turn, a slide or an approach to the slab.", "top_above_the_reactants_eV": {"rev-vdW-DF2": 0.32, "r²SCAN+rVV10": 0.31, "optB88-vdW": 0.37, "RPBE": 0.31, "range": "0.06 eV, 18% of their mean size (0.06 eV without RPBE)"}, "reaction_energy_eV": {"rev-vdW-DF2": -0.5, "r²SCAN+rVV10": -0.61, "optB88-vdW": -0.48, "RPBE": -0.62, "range": "0.14 eV, 25% of their mean size (0.13 eV without RPBE)", "signs": "agree"}, "rates": {"about": "By transition-state theory, at kT/h over the highest in free energy of the top and the two sides, with no tunnelling, diffusion or count of equivalent paths. Where two fragments meet, a constant is per site, and is to be multiplied by both coverages. The adsorbate's atoms vibrate harmonically on a rigid slab, with imaginary modes and those under 50 cm⁻¹ raised to that, which understates the entropy of what is loosely bound.", "°C": [200, 300, 400], "forward": {"rev-vdW-DF2_zero_point_change_to_the_top_eV": -0.12, "rev-vdW-DF2_prefactor_over_the_top_at_300_°C_per_s": "4.8e+12", "log10_rate_constant_per_s": {"rev-vdW-DF2": [10.5, 11.0, 11.3], "r²SCAN+rVV10": [10.6, 11.1, 11.4], "optB88-vdW": [10.0, 10.5, 10.9], "RPBE": [10.6, 11.0, 11.3], "range": [0.6, 0.6, 0.5], "range_without_RPBE": [0.6, 0.6, 0.5]}}, "backward": {"rev-vdW-DF2_zero_point_change_to_the_top_eV": -0.1, "rev-vdW-DF2_prefactor_over_the_top_at_300_°C_per_s": "2.4e+12", "log10_rate_constant_per_s": {"rev-vdW-DF2": [4.6, 6.0, 7.0], "r²SCAN+rVV10": [3.5, 5.1, 6.2], "optB88-vdW": [4.3, 5.7, 6.7], "RPBE": [3.4, 5.0, 6.2], "range": [1.2, 1.0, 0.8], "range_without_RPBE": [1.1, 0.9, 0.8]}}}, "in_rev-vdW-DF2": {"apart": {"MoCp(CO)2*": "Mo to 6 Mo; C to 1 Mo; C to 3 Mo; O to 2 Mo (×2); C to 4 Mo", "Mo(CO)2*": "Mo to 6 Mo; C to 2 Mo; C to 4 Mo; O to 3 Mo", "(Cp)*": "C to 1 Mo (×4); C to 2 Mo"}, "along_the_path": {"before": {"eV_against_the_top_on_the_structures_mesh": -0.29, "parting_Mo1–C8_Å": 2.54, "bonded": "Mo to 6 Mo; C to 1 Mo (×5); C to 3 Mo (×2); O to 1 Mo (×2)"}, "top": {"eV_against_the_top_on_the_structures_mesh": 0.0, "parting_Mo1–C8_Å": 3.5, "bonded": "Mo to 6 Mo; C to 2 Mo (×2); C to 3 Mo (×3); C to 1 Mo (×2); O to 1 Mo (×2)"}, "after": {"eV_against_the_top_on_the_structures_mesh": 0.0, "parting_Mo1–C8_Å": 3.54, "bonded": "Mo to 6 Mo; C to 2 Mo (×2); C to 3 Mo (×3); C to 1 Mo (×2); O to 1 Mo (×2)"}}, "at_the_top": {"bonds_to_the_slab_Å": {"Mo1–Mo(s)": [2.56, 2.57, 2.89, 2.96, 3.04, 3.12], "C2–Mo(s)": [2.3, 2.48], "C4–Mo(s)": [2.48, 2.5, 2.59], "C6–Mo(s)": [2.4, 2.41], "C8–Mo(s)": [2.31], "C10–Mo(s)": [2.27], "C12–Mo(s)": [2.22, 2.3, 2.45], "O13–Mo(s)": [2.14], "C14–Mo(s)": [2.18, 2.55, 2.55], "O15–Mo(s)": [2.11]}, "own_bonds_Å": {"C2–C4": 1.5, "C4–C6": 1.49, "C6–C8": 1.44, "C2–C10": 1.46, "C8–C10": 1.43, "Mo1–C12": 2.08, "C12–O13": 1.34, "Mo1–C14": 2.05, "C14–O15": 1.29}, "bader_charge_e": -2.66, "bader_charges_e": {"Mo1": 0.63, "C2": -0.28, "C4": -0.3, "C6": -0.27, "C8": -0.14, "C10": -0.16, "C12": -0.23, "O13": -1.09, "C14": 0.01, "O15": -1.11}, "work_function_eV": {"clean": 4.46, "with_it": 4.24}, "d_band_centre_of_the_bonded_atoms_when_clean_eV": -0.18, "largest_move_of_a_slab_atom_Å": 0.24, "wavenumbers_cm-1": "20 112 117 118 124 143 148 192 244 272 277 307 316 327 330 382 401 415 430 433 530 677 711 739 754 761 832 862 899 902 975 1007 1021 1063 1167 1174 1244 1264 1310 1344 2825 2937 2967 3068 3113", "structure_Å": "Mo1 0.00 0.00 0.81; C2 0.60 -4.73 1.50; H3 1.44 -5.45 1.46; C4 -0.83 -5.19 1.58; H5 -1.06 -6.19 1.99; C6 -1.54 -3.99 2.08; H7 -2.57 -3.98 2.46; C8 -0.58 -3.00 2.52; H9 -0.84 -2.10 3.08; C10 0.73 -3.45 2.20; H11 1.67 -3.03 2.56; C12 -1.48 1.44 1.03; O13 -2.46 2.17 1.59; C14 2.03 0.02 1.09; O15 3.11 0.31 1.73; Mo(s) -0.49 -0.98 -1.50; Mo(s) 1.89 0.43 -1.43; Mo(s) -0.10 2.09 -0.69; Mo(s) -2.54 0.64 -0.74; Mo(s) 2.05 -1.87 0.01; Mo(s) -0.31 -3.05 0.23; Mo(s) 1.69 -4.76 -0.73; Mo(s) -0.72 -6.11 -0.72; Mo(s) -2.68 -4.52 0.04; Mo(s) -2.05 3.63 0.08; Mo(s) 4.37 -0.28 0.14"}}, "notes": ["Whatever has over nine atoms other than H is in a wider cell than the rest. Each energy is taken against its own cell's clean slab."], "doubts": ["Some of these results are doubtful; see the notes after them."], "notes_on_the_results": {"doubts": ["On a rigid slab the saddle has no imaginary mode, so its lowest one is left out of the rates."]}, "run_times": ["a search for a fragment's poses with the learned potential PET-MAD (114 atoms): 880 s on 16 vCPUs (AMD EPYC).", "a search for a step's saddles with the learned potential PET-MAD (114 atoms): 1,916 s on 16 vCPUs (AMD EPYC).", "rev-vdW-DF2 search for a saddle and its ends in our DFT code, with the learned potential PET-MAD choosing the steps (114 atoms): 5,058 s on 16 vCPUs (Intel Xeon).", "rev-vdW-DF2 relaxation of a slab in our DFT code (99 atoms): 82 s on 16 vCPUs (AMD EPYC).", "rev-vdW-DF2 single point on a slab in our DFT code, with a search for lower electronic states, 3 runs (99 to 114 atoms): 57 to 800 s each on 16 vCPUs (AMD EPYC).", "r²SCAN+rVV10 single point on a slab in our DFT code, with a search for lower electronic states, 2 runs (99 to 114 atoms): 197 to 260 s each on 16 vCPUs (AMD EPYC).", "optB88-vdW single point on a slab in our DFT code, with a search for lower electronic states, 2 runs (99 to 114 atoms): 90 to 139 s each on 16 vCPUs (AMD EPYC, Intel Xeon).", "RPBE single point on a slab in our DFT code, with a search for lower electronic states, 2 runs (99 to 114 atoms): 51 to 155 s each on 16 vCPUs (AMD EPYC, Intel Xeon).", "searches for saddles and their ends with a learned potential, and not DFT (114 atoms): 43 s on one shared H100.", "rev-vdW-DF2 force constants of an adsorbate by finite differences in our DFT code, 3 runs (114 atoms): 1,092 to 1,646 s each on 16 vCPUs (AMD EPYC)."]}